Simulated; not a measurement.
{"formula": "SrPtZn2", "space_group": "Cmcm", "property": "electric field gradients and quadrupole couplings", "method": {"name": "r²SCAN", "program": "dft", "known_error": "These runs use's own PAW data, which differ from the ground state's."}, "notes": ["The gradients are for atoms at rest. Vzz is the tensor's principal value of largest size. A coupling is the size of eQVzz/h, for the isotope's tabulated quadrupole moment Q (Stone, IAEA, INDC(NDS)-0833, 2021).", "Spin–orbit coupling is left out, which can move the gradients at and beside Pt. In our tests it moved some heavy elements' by next to nothing, and Bi's in Bi₂Se₃ by over half.", "We haven't compared a gradient at Pt with measurement, so the known error doesn't cover it."], "caution": "Some of these results are doubtful; see the notes after them.", "structure": {"cell": {"a": 4.181, "b": 11.028, "c": 7.486}, "sites": [["Sr", "4c", 0, 0.0544, 0.25], ["Pt", "4c", 0, 0.7766, 0.25], ["Zn", "8f", 0, 0.3274, 0.0613]], "relaxed_in": "r²SCAN", "starting_structure": "a calculated one from the Open Quantum Materials Database"}, "values": {"sites": {"Sr": {"Vzz_1e21_V_per_m2": 6.84, "asymmetry": 0.99, "isotope": "87Sr", "quadrupole_coupling_size_MHz": 50.5, "highest_NQR_line_MHz": 7.71}, "Pt": {"Vzz_1e21_V_per_m2": 14.8, "asymmetry": 0.43, "Vzz_axis": "along b"}, "Zn": {"Vzz_1e21_V_per_m2": 5.69, "asymmetry": 0.35, "isotope": "67Zn", "quadrupole_coupling_size_MHz": 16.8, "highest_NQR_line_MHz": 4.92}}}, "ground_state": {"method": "r²SCAN", "program": "dft", "energy_above_hull_meV_per_atom": 12, "magnetic_order": "none"}, "notes_on_the_results": {"notes": ["By Löwdin's projections in the DFT code, Pt's d orbitals hold 9.34 electrons, and dxy + dx²−y² − (dxz + dyz)/2 − dz² is −0.01, with z along the axis of Vzz. These counts move charge from anions to cations, so they compare only between sites with like neighbours, and to about 0.03 electron. A positive imbalance makes Vzz more positive, but uneven p orbitals, which aren't counted, often outweigh it.", "The gradient at Pt is what is left of large parts that cancel.", "At Sr and Zn, a coarser mesh of k-points may change the gradient by up to a quarter, or by 0.04 × 10²¹ V/m² where it is small.", "Where the asymmetry is near 1, Vzz's sign and axis say little.", "The remaining notes are on the crystal's structure and ground state.", "The crystal lies 12 meV per atom above another structure of this formula, one built by analogy with a form of CaPtZn₂, in space group Pnma."]}, "run_times": {"this_property": ["r²SCAN single point with electric field gradients (8 atoms, 2,240 k-points): 95 s on 4 vCPUs (Intel Xeon).", "r²SCAN single point with electric field gradients on a coarser k-mesh as a check (8 atoms, 1,080 k-points): 67 s on 4 vCPUs (Intel Xeon).", "r²SCAN single point (8 atoms, 540 k-points): 41 s on 4 vCPUs (Intel Xeon).", "Together these used 14 vCPU-minutes."]}}